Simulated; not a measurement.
{"material": "Mo₂S₃ on AlGaN₂(0001)", "family": "contacts to nitride semiconductors", "design": {"semiconductor": "AlGaN2", "face": "(0001)", "contact": "Mo2S3"}, "name": "Mo₂S₃ on AlGaN₂(0001)", "semiconductor": "AlGaN2", "semiconductor_face": "(0001)", "contact": "Mo2S3", "contact_structure": "relaxed from COD 1527605", "contact_space_group": "P2_1/m", "spin": "none, so any magnetic order is left out", "terminating_element": null, "segregated_element": null, "method": "Periodic cells of alternating semiconductor and contact, each with two interfaces and its own orientation of the contact, which takes the strain. The learned potential PET-MAD chose each cell's endings and arrangement. Our DFT code then relaxed all but the semiconductor's middle in r²SCAN (PAW, 480 eV). A barrier joins r²SCAN's Fermi level to the bulk's HSE06 band edges through the electrostatic potential in that middle, with spin–orbit coupling in the valence edge. It is the named face's, and the interface energy is the mean of that face's and the opposite one's. The interface energy is against the bulk semiconductor and the strained contact, whose strain energy is the learned potential's, at the chemical potentials given, which are in the middle of any range that is left free, and against the pure element for any added atoms. That with no reservoir has each cell at the potentials that favour it least, of those that the two crystals allow with the difference between the two mixed elements held as given. A relaxation has settled once its forces are under 0.12 eV/Å and the next step promises under 0.03 eV, or once they are under 0.35 eV/Å and two steps have gained under 0.03 eV.", "check_against_measurements": {"summary": "This method failed its comparison with measurements on such contacts. Against published electron barriers of 13 contacts on GaN and AlN, it was 1.16 eV off (root mean square), though studies of n-type and p-type layers differ by more than that among themselves. Within one study, the difference between two contacts was 1.00 eV off, which is worse than the 0.42 eV of predicting none. AlGaN₂, BN, most compounds and interface energies are unchecked. That comparison came before the search was made to favour stoichiometric faces, and a rerun of most of its cases was still worse than predicting none. The calculated gaps of GaN and AlN are 3.15 and 5.61 eV, against a measured 3.43 (Liu et al., MRS Proceedings) and 6.02 (Physical Review B 82, 075208, 2010). So these values are this method's, and aren't known to be a real contact's.", "properties": {}}, "notes": ["across this face the ordered alloy is a stack of pure planes, and each face is tried with only three of its four endings, so which parent compound's layer the contact meets, and a surplus of up to a plane, needn't be a preference", "on this polar face the barrier is rough, as the potential's slope in the semiconductor's middle is followed in a straight line to the face", "every interface is clean and at 0 K; the search lets the outer 3 to 4 Å of each crystal mix, which for a reactive metal can take up most or all of the contact, as that may be only 11 Å thick", "the search is short and can miss the lowest arrangement, and the barriers have no image lowering or band bending", "the k-mesh is shifted to leave out the zone's centre, so states at a band's very edge aren't sampled; a negative barrier means that the Fermi level lies in the band, and its size is rough", "VASP supplied the band edges' small steps from the k-mesh to the true extrema, and the spin–orbit shift", "the two mixed elements' chemical potentials differ as the energies of formation of AlN and GaN do, or as nearly as the contact allows", "in choosing the cells, any more or less N than a stoichiometric face has was priced at whichever end of the semiconductor's range of chemical potentials favours it least", "AlGaN₂ is an ordered crystal, which stands for the alloy with equal parts", "the search could add or remove outer atoms, so the element that meets the contact needn't be the one that usually ends this face"], "electron_barrier_eV": 1.24, "hole_barrier_eV": 2.94, "hse06_band_gap_eV": 4.18, "interface_energy_J_per_m2": 1.7, "interface_energy_with_no_reservoir_J_per_m2": 1.86, "values_are": "means over the cells", "cells_without_a_result": 0, "barrier_standard_error_eV": 0.2, "barrier_standard_error_is": "from these cells' scatter", "chemical_potentials_against_the_elements_eV": {"Al": -2.6, "Ga": -0.65, "N": -0.65, "Mo": -1.02, "S": -0.68}, "cells": [{"contact_face": "(101)", "contact_strains_percent": [-2.0, -6.7], "area_angstrom2": 68.5, "formula": "Al32Ga40Mo24N72S38", "electron_barrier_eV": 1.04, "hole_barrier_eV": 3.15, "interface_energy_J_per_m2": 1.7, "rough_electron_barrier_at_the_opposite_face_eV": 2.61, "k_mesh": [4, 4, 1], "largest_force_eV_per_angstrom": 0.104, "relaxation_settled": true, "thickest_mixed_layer_angstrom": 0.0, "contact_atoms": 62, "contact_atoms_over_3.6_angstrom_from_the_semiconductors": 44, "structure_from_the_learned_potential": {"lattice_angstrom": [[6.291, 0.0, 0.0], [0.0, 10.896, 0.0], [-1.567, -0.825, 37.897]], "species": ["S", "Mo", "Mo", "S", "S", "Mo", "Mo", "S", "S", "Mo", "Mo", "S", "S", "S", "Mo", "Mo", "S", "S", "N", "N", "N", "N", "N", "N", "Ga", "Ga", "Ga", "Ga", "N", "N", "Ga", "Ga", "Ga", "Ga", "N", "N", "Al", "Al", "N", "N", "N", "N", "N", "N", "Al", "Al", "Al", "Al", "Al", "Al", "N", "N", "N", "N", "N", "N", "N", "N", "Ga", "Ga", "Ga", "Ga", "Ga", "Ga", "Ga", "Ga", "N", "N", "N", "N", "N", "N", "N", "N", "Al", "Al", "Al", "Al", "Al", "Al", "Al", "Al", "N", "N", "N", "N", "N", "N", "N", "N", "Ga", "Ga", "Ga", "Ga", "Ga", "Ga", "Ga", "Ga", "N", "N", "N", "N", "N", "N", "N", "N", "Al", "Al", "Al", "Al", "Al", "Al", "Al", "Al", "N", "N", "N", "N", "N", "N", "N", "N", "Ga", "Ga", "Ga", "Ga", "Ga", "Ga", "Ga", "Ga", "N", "N", "N", "N", "N", "N", "N", "N", "Al", "Al", "Al", "Al", "Al", "Al", "Al", "Al", "N", "N", "N", "N", "N", "N", "N", "N", "Ga", "Ga", "Ga", "Ga", "Ga", "Ga", "Ga", "Ga", "S", "S", "S", "S", "S", "S", "Mo", "Mo", "S", "S", "Mo", "Mo", "Mo", "Mo", "S", "S", "Mo", "Mo", "S", "S", "S", "S", "S", "S", "S", "S", "Mo", "Mo", "S", "S", "Mo", "Mo", "Mo", "Mo", "S", "S", "Mo", "Mo", "S", "S", "S", "S", "S", "S"], "cartesian_positions_angstrom": [[3.14, 3.952, -14.905], [1.444, 5.589, -14.918], [4.851, 5.575, -14.883], [6.295, 3.79, -14.812], [6.277, 1.105, -14.484], [0.092, 9.715, -14.5], [3.048, 9.751, -14.466], [3.138, 1.132, -14.284], [4.724, 9.045, -12.984], [4.854, 0.454, -12.764], [1.424, 0.466, -12.742], [1.565, 9.035, -12.843], [1.576, 6.518, -12.839], [4.72, 6.372, -12.769], [3.028, 4.722, -12.69], [0.118, 4.723, -12.642], [4.733, 2.922, -12.059], [1.566, 2.888, -12.028], [6.286, 0.138, -10.873], [3.142, 0.103, -10.811], [3.132, 5.317, -10.494], [0.014, 5.318, -10.474], [4.714, 2.753, -10.349], [1.575, 2.733, -10.328], [4.696, 9.954, -10.021], [1.592, 9.966, -10.004], [6.29, 7.223, -9.92], [3.143, 7.221, -9.927], [4.718, 8.134, -10.354], [1.569, 8.145, -10.378], [6.28, 1.747, -9.794], [3.152, 1.729, -9.794], [4.715, 4.614, -9.72], [1.578, 4.6, -9.693], [4.72, 10.036, -8.004], [1.57, 10.034, -8.0], [4.717, 8.166, -7.423], [1.571, 8.165, -7.408], [6.289, 1.812, -7.882], [3.148, 1.814, -7.878], [3.14, 7.229, -7.897], [6.294, 7.23, -7.893], [4.718, 4.535, -7.803], [1.574, 4.53, -7.785], [3.147, 10.881, -7.343], [6.288, 10.879, -7.342], [4.717, 2.724, -7.276], [1.574, 2.717, -7.273], [6.29, 5.465, -7.256], [3.146, 5.466, -7.255], [-0.001, -0.007, -5.448], [3.144, -0.008, -5.448], [1.571, 2.712, -5.4], [-0.002, 5.452, -5.38], [4.717, 2.716, -5.402], [3.145, 5.453, -5.379], [1.572, 8.187, -5.473], [4.717, 8.186, -5.48], [4.717, 9.978, -4.773], [1.572, 9.98, -4.771], [-0.002, 1.801, -4.75], [4.718, 4.542, -4.741], [3.145, 1.8, -4.751], [1.572, 4.542, -4.742], [-0.002, 7.288, -4.779], [3.146, 7.288, -4.778], [4.718, 9.988, -2.798], [1.573, 9.988, -2.798], [0.0, 1.816, -2.798], [4.718, 4.54, -2.798], [3.145, 1.816, -2.798], [1.573, 4.54, -2.798], [0.0, 7.264, -2.798], [3.145, 7.264, -2.798], [0.0, 0.0, -2.226], [3.145, 0.0, -2.226], [1.573, 2.724, -2.226], [0.0, 5.448, -2.226], [4.718, 2.724, -2.226], [3.145, 5.448, -2.226], [1.573, 8.172, -2.226], [4.718, 8.172, -2.226], [0.0, 0.0, -0.334], [3.145, 0.0, -0.334], [1.573, 2.724, -0.334], [0.0, 5.448, -0.334], [4.718, 2.724, -0.334], [3.145, 5.448, -0.334], [1.573, 8.172, -0.334], [4.718, 8.172, -0.334], [4.718, 9.988, 0.334], [1.573, 9.988, 0.334], [0.0, 1.816, 0.334], [4.718, 4.54, 0.334], [3.145, 1.816, 0.334], [1.573, 4.54, 0.334], [0.0, 7.264, 0.334], [3.145, 7.264, 0.334], [4.718, 9.988, 2.3], [1.573, 9.988, 2.3], [0.0, 1.816, 2.3], [4.718, 4.54, 2.3], [3.145, 1.816, 2.3], [1.573, 4.54, 2.3], [0.0, 7.264, 2.3], [3.145, 7.264, 2.3], [0.0, 0.0, 2.872], [3.145, 0.0, 2.872], [1.573, 2.724, 2.872], [0.0, 5.448, 2.872], [4.718, 2.724, 2.872], [3.145, 5.448, 2.872], [1.573, 8.172, 2.872], [4.718, 8.172, 2.872], [-0.002, -0.0, 4.772], [3.145, -0.002, 4.769], [1.571, 2.734, 4.786], [-0.002, 5.45, 4.786], [4.718, 2.734, 4.786], [3.145, 5.45, 4.786], [1.572, 8.167, 4.77], [4.717, 8.167, 4.769], [4.716, 9.978, 5.412], [1.573, 9.98, 5.411], [-0.001, 1.811, 5.407], [4.717, 4.554, 5.427], [3.145, 1.809, 5.402], [1.572, 4.553, 5.425], [-0.001, 7.273, 5.428], [3.146, 7.273, 5.429], [3.146, 1.805, 7.384], [6.292, 1.807, 7.398], [4.717, 9.97, 7.379], [1.575, 9.974, 7.378], [1.574, 4.562, 7.447], [4.718, 4.562, 7.454], [6.29, 7.271, 7.402], [3.147, 7.271, 7.402], [4.712, 2.718, 7.897], [1.58, 2.721, 7.896], [3.143, 5.496, 7.97], [0.003, 5.496, 7.968], [6.289, 10.857, 7.913], [3.147, 10.864, 7.923], [1.573, 8.165, 7.978], [4.718, 8.164, 7.989], [4.709, 2.728, 9.82], [1.584, 2.732, 9.815], [6.285, 10.839, 9.816], [3.149, 10.858, 9.825], [0.001, 5.5, 9.961], [3.141, 5.5, 9.966], [4.718, 8.142, 9.877], [1.57, 8.151, 9.86], [3.137, 7.376, 10.743], [6.296, 7.373, 10.745], [4.719, 4.549, 10.298], [1.569, 4.546, 10.328], [6.294, 1.759, 10.327], [3.144, 1.778, 10.413], [1.574, 9.96, 10.491], [4.714, 9.951, 10.519], [6.319, 1.92, 12.507], [3.139, 1.499, 12.62], [1.525, 9.714, 12.849], [4.76, 9.676, 12.862], [4.692, 6.209, 13.242], [1.602, 6.076, 13.296], [0.088, 7.837, 13.481], [3.057, 7.916, 13.449], [1.596, 3.451, 14.514], [4.729, 3.496, 14.349], [1.418, 1.189, 14.264], [4.882, 1.188, 14.228], [-0.088, 2.723, 15.992], [3.27, 2.695, 15.966], [6.277, 0.348, 15.923], [3.166, 0.395, 15.75], [1.681, 6.806, 15.593], [4.618, 6.811, 15.535], [-0.004, 8.444, 15.736], [3.156, 8.57, 15.712], [-0.003, 5.171, 16.64], [3.171, 5.128, 16.62], [1.582, 2.637, 17.881], [4.725, 2.71, 17.945], [1.593, -0.819, 18.399], [4.714, -0.952, 18.461], [-0.108, 0.835, 18.493], [3.271, 0.856, 18.432], [1.595, 7.332, 18.475], [4.718, 7.334, 18.623], [1.626, 5.011, 18.72], [4.68, 5.046, 18.752], [0.103, 6.735, 20.191], [3.06, 6.743, 20.21], [6.292, 4.413, 20.345], [3.159, 4.434, 20.418], [1.713, -0.109, 20.559], [4.588, -0.115, 20.616], [0.01, 1.524, 20.714], [3.145, 1.7, 20.614], [0.036, 9.067, 21.313], [3.122, 9.005, 21.34], [1.565, 6.572, 22.294], [4.725, 6.605, 22.263]]}, "structure_relaxed_in_r2scan": {"lattice_angstrom": [[6.291, 0.0, 0.0], [0.0, 10.896, 0.0], [-1.605, -0.742, 37.958]], "species": ["S", "Mo", "Mo", "S", "S", "Mo", "Mo", "S", "S", "Mo", "Mo", "S", "S", "S", "Mo", "Mo", "S", "S", "N", "N", "N", "N", "N", "N", "Ga", "Ga", "Ga", "Ga", "N", "N", "Ga", "Ga", "Ga", "Ga", "N", "N", "Al", "Al", "N", "N", "N", "N", "N", "N", "Al", "Al", "Al", "Al", "Al", "Al", "N", "N", "N", "N", "N", "N", "N", "N", "Ga", "Ga", "Ga", "Ga", "Ga", "Ga", "Ga", "Ga", "N", "N", "N", "N", "N", "N", "N", "N", "Al", "Al", "Al", "Al", "Al", "Al", "Al", "Al", "N", "N", "N", "N", "N", "N", "N", "N", "Ga", "Ga", "Ga", "Ga", "Ga", "Ga", "Ga", "Ga", "N", "N", "N", "N", "N", "N", "N", "N", "Al", "Al", "Al", "Al", "Al", "Al", "Al", "Al", "N", "N", "N", "N", "N", "N", "N", "N", "Ga", "Ga", "Ga", "Ga", "Ga", "Ga", "Ga", "Ga", "N", "N", "N", "N", "N", "N", "N", "N", "Al", "Al", "Al", "Al", "Al", "Al", "Al", "Al", "N", "N", "N", "N", "N", "N", "N", "N", "Ga", "Ga", "Ga", "Ga", "Ga", "Ga", "Ga", "Ga", "S", "S", "S", "S", "S", "S", "Mo", "Mo", "S", "S", "Mo", "Mo", "Mo", "Mo", "S", "S", "Mo", "Mo", "S", "S", "S", "S", "S", "S", "S", "S", "Mo", "Mo", "S", "S", "Mo", "Mo", "Mo", "Mo", "S", "S", "Mo", "Mo", "S", "S", "S", "S", "S", "S"], "cartesian_positions_angstrom": [[3.145, 3.943, -14.944], [1.451, 5.576, -14.909], [4.852, 5.571, -14.863], [6.303, 3.777, -14.79], [6.276, 1.084, -14.523], [0.136, 9.675, -14.564], [3.019, 9.761, -14.527], [3.151, 1.155, -14.243], [4.733, 9.019, -13.064], [4.881, 0.395, -12.776], [1.405, 0.465, -12.757], [1.559, 9.07, -12.864], [1.568, 6.514, -12.797], [4.712, 6.392, -12.718], [3.042, 4.737, -12.713], [0.097, 4.752, -12.654], [4.727, 2.913, -12.085], [1.559, 2.919, -12.054], [6.289, 0.142, -10.877], [3.145, 0.095, -10.783], [3.132, 5.329, -10.477], [0.016, 5.325, -10.456], [4.714, 2.754, -10.36], [1.576, 2.744, -10.334], [4.698, 9.949, -10.03], [1.591, 9.965, -10.012], [6.288, 7.221, -9.917], [3.149, 7.221, -9.925], [4.721, 8.136, -10.338], [1.57, 8.144, -10.318], [6.282, 1.758, -9.804], [3.152, 1.74, -9.804], [4.714, 4.617, -9.721], [1.58, 4.609, -9.688], [4.72, 10.038, -7.985], [1.569, 10.041, -7.98], [4.718, 8.165, -7.429], [1.572, 8.164, -7.426], [6.288, 1.812, -7.881], [3.147, 1.815, -7.878], [3.145, 7.224, -7.876], [6.291, 7.224, -7.872], [4.717, 4.532, -7.794], [1.574, 4.529, -7.772], [3.147, 10.882, -7.34], [6.288, 10.88, -7.338], [4.716, 2.723, -7.277], [1.574, 2.717, -7.274], [6.289, 5.464, -7.253], [3.147, 5.466, -7.251], [-0.001, -0.004, -5.437], [3.146, -0.006, -5.438], [1.572, 2.712, -5.395], [-0.001, 5.449, -5.372], [4.719, 2.715, -5.397], [3.146, 5.45, -5.371], [1.573, 8.186, -5.47], [4.718, 8.186, -5.47], [4.718, 9.977, -4.778], [1.573, 9.977, -4.779], [-0.001, 1.8, -4.754], [4.718, 4.542, -4.746], [3.146, 1.8, -4.756], [1.572, 4.542, -4.748], [-0.0, 7.289, -4.789], [3.146, 7.29, -4.789], [4.718, 9.988, -2.798], [1.573, 9.988, -2.798], [0.0, 1.816, -2.798], [4.718, 4.54, -2.798], [3.145, 1.816, -2.798], [1.573, 4.54, -2.798], [0.0, 7.264, -2.798], [3.145, 7.264, -2.798], [0.0, 0.0, -2.226], [3.145, 0.0, -2.226], [1.573, 2.724, -2.226], [0.0, 5.448, -2.226], [4.718, 2.724, -2.226], [3.145, 5.448, -2.226], [1.573, 8.172, -2.226], [4.718, 8.172, -2.226], [0.0, 0.0, -0.334], [3.145, 0.0, -0.334], [1.573, 2.724, -0.334], [0.0, 5.448, -0.334], [4.718, 2.724, -0.334], [3.145, 5.448, -0.334], [1.573, 8.172, -0.334], [4.718, 8.172, -0.334], [4.718, 9.988, 0.334], [1.573, 9.988, 0.334], [0.0, 1.816, 0.334], [4.718, 4.54, 0.334], [3.145, 1.816, 0.334], [1.573, 4.54, 0.334], [0.0, 7.264, 0.334], [3.145, 7.264, 0.334], [4.718, 9.988, 2.3], [1.573, 9.988, 2.3], [0.0, 1.816, 2.3], [4.718, 4.54, 2.3], [3.145, 1.816, 2.3], [1.573, 4.54, 2.3], [0.0, 7.264, 2.3], [3.145, 7.264, 2.3], [0.0, 0.0, 2.872], [3.145, 0.0, 2.872], [1.573, 2.724, 2.872], [0.0, 5.448, 2.872], [4.718, 2.724, 2.872], [3.145, 5.448, 2.872], [1.573, 8.172, 2.872], [4.718, 8.172, 2.872], [-0.0, -0.004, 4.769], [3.146, -0.005, 4.766], [1.573, 2.729, 4.781], [-0.0, 5.449, 4.777], [4.719, 2.73, 4.781], [3.146, 5.448, 4.776], [1.573, 8.166, 4.768], [4.718, 8.166, 4.767], [4.717, 9.978, 5.42], [1.574, 9.978, 5.42], [-0.0, 1.807, 5.416], [4.718, 4.55, 5.431], [3.146, 1.806, 5.412], [1.573, 4.551, 5.43], [-0.0, 7.268, 5.433], [3.146, 7.268, 5.433], [3.147, 1.799, 7.381], [6.292, 1.801, 7.392], [4.716, 9.972, 7.377], [1.575, 9.972, 7.375], [1.574, 4.553, 7.419], [4.718, 4.553, 7.421], [6.292, 7.262, 7.393], [3.144, 7.261, 7.394], [4.713, 2.719, 7.919], [1.58, 2.72, 7.916], [3.145, 5.479, 7.982], [0.001, 5.479, 7.979], [6.291, 10.854, 7.94], [3.145, 10.861, 7.949], [1.573, 8.163, 7.993], [4.717, 8.161, 7.992], [4.71, 2.726, 9.823], [1.588, 2.728, 9.816], [6.29, 10.832, 9.837], [3.146, 10.846, 9.845], [0.003, 5.481, 9.928], [3.145, 5.483, 9.933], [4.716, 8.149, 9.855], [1.572, 8.154, 9.857], [3.142, 7.361, 10.742], [6.291, 7.361, 10.736], [4.72, 4.546, 10.385], [1.572, 4.542, 10.392], [6.296, 1.76, 10.357], [3.146, 1.762, 10.446], [1.576, 9.94, 10.55], [4.714, 9.936, 10.544], [6.328, 2.014, 12.534], [3.146, 1.85, 12.644], [1.567, 9.726, 12.889], [4.729, 9.718, 12.879], [4.719, 6.174, 13.03], [1.562, 6.133, 13.07], [0.01, 7.834, 13.414], [3.128, 7.816, 13.435], [1.573, 3.55, 14.618], [4.747, 3.568, 14.507], [1.429, 1.279, 14.314], [4.896, 1.286, 14.269], [-0.052, 2.769, 16.096], [3.228, 2.741, 16.064], [6.268, 0.407, 15.982], [3.182, 0.403, 15.756], [1.494, 6.776, 15.474], [4.793, 6.751, 15.429], [-0.018, 8.488, 15.722], [3.16, 8.385, 15.758], [-0.017, 5.179, 16.746], [3.154, 5.163, 16.79], [1.597, 2.635, 18.008], [4.691, 2.75, 18.034], [1.574, -0.722, 18.421], [4.725, -0.911, 18.561], [-0.151, 0.916, 18.598], [3.305, 0.898, 18.543], [1.556, 7.341, 18.599], [4.684, 7.365, 18.846], [1.681, 5.022, 18.805], [4.577, 5.095, 18.844], [0.128, 6.729, 20.364], [2.962, 6.786, 20.394], [6.268, 4.412, 20.391], [3.13, 4.472, 20.549], [1.693, -0.058, 20.613], [4.586, -0.094, 20.753], [-0.006, 1.553, 20.849], [3.161, 1.723, 20.706], [0.04, 9.075, 21.39], [3.064, 9.055, 21.383], [1.519, 6.644, 22.41], [4.696, 6.666, 22.354]]}}, {"contact_face": "(101)", "contact_strains_percent": [-2.0, -6.7], "area_angstrom2": 68.5, "formula": "Al32Ga40Mo24N72S38", "electron_barrier_eV": 1.44, "hole_barrier_eV": 2.74, "interface_energy_J_per_m2": 1.7, "rough_electron_barrier_at_the_opposite_face_eV": 2.46, "k_mesh": [4, 4, 1], "largest_force_eV_per_angstrom": 0.135, "relaxation_settled": true, "thickest_mixed_layer_angstrom": 0.0, "contact_atoms": 62, "contact_atoms_over_3.6_angstrom_from_the_semiconductors": 44, "structure_from_the_learned_potential": {"lattice_angstrom": [[6.291, 0.0, 0.0], [0.0, 10.896, 0.0], [1.601, -0.253, 37.752]], "species": ["S", "Mo", "Mo", "S", "S", "Mo", "Mo", "S", "S", "Mo", "Mo", "S", "S", "S", "Mo", "Mo", "S", "S", "N", "N", "N", "N", "N", "N", "Ga", "Ga", "N", "Ga", "N", "Ga", "Ga", "Ga", "Ga", "Ga", "Al", "Al", "N", "N", "N", "N", "N", "N", "N", "N", "Al", "Al", "Al", "Al", "Al", "Al", "N", "N", "N", "N", "N", "N", "N", "N", "Ga", "Ga", "Ga", "Ga", "Ga", "Ga", "Ga", "Ga", "N", "N", "N", "N", "N", "N", "N", "N", "Al", "Al", "Al", "Al", "Al", "Al", "Al", "Al", "N", "N", "N", "N", "N", "N", "N", "N", "Ga", "Ga", "Ga", "Ga", "Ga", "Ga", "Ga", "Ga", "N", "N", "N", "N", "N", "N", "N", "N", "Al", "Al", "Al", "Al", "Al", "Al", "Al", "Al", "N", "N", "N", "N", "N", "N", "N", "N", "Ga", "Ga", "Ga", "Ga", "Ga", "Ga", "Ga", "Ga", "N", "N", "N", "N", "N", "N", "N", "N", "Al", "Al", "Al", "Al", "Al", "Al", "Al", "Al", "N", "N", "N", "N", "N", "N", "N", "N", "Ga", "Ga", "Ga", "Ga", "Ga", "Ga", "Ga", "Ga", "S", "S", "S", "S", "S", "S", "Mo", "Mo", "S", "S", "Mo", "Mo", "Mo", "Mo", "S", "S", "Mo", "Mo", "S", "S", "S", "S", "S", "S", "S", "S", "Mo", "Mo", "S", "S", "Mo", "Mo", "Mo", "Mo", "S", "S", "Mo", "Mo", "S", "S", "S", "S", "S", "S"], "cartesian_positions_angstrom": [[4.684, 4.234, -14.927], [2.991, 2.583, -14.973], [0.124, 2.627, -14.945], [1.575, 4.402, -14.825], [1.567, 7.089, -14.503], [1.451, 9.377, -14.51], [4.796, 9.338, -14.485], [4.704, 7.057, -14.293], [3.12, 10.016, -12.994], [2.985, 7.732, -12.785], [0.129, 7.717, -12.764], [6.271, 10.047, -12.84], [3.134, 1.638, -12.899], [6.28, 1.788, -12.856], [4.581, 3.434, -12.722], [1.684, 3.436, -12.67], [6.297, 5.222, -12.059], [3.13, 5.274, -12.033], [1.573, 8.059, -10.871], [4.716, 8.09, -10.798], [4.703, 2.824, -10.54], [1.582, 2.823, -10.516], [6.288, 5.403, -10.338], [3.145, 5.421, -10.316], [1.578, 9.997, -9.977], [4.712, 9.973, -9.979], [3.148, 0.001, -10.401], [6.287, 1.831, -9.938], [6.288, -0.006, -10.401], [3.146, 1.822, -9.916], [3.16, 7.315, -9.886], [6.274, 7.3, -9.891], [4.717, 4.472, -9.667], [1.571, 4.479, -9.659], [6.288, 10.884, -7.412], [3.146, 10.882, -7.41], [3.142, 7.271, -7.943], [6.294, 7.266, -7.949], [6.289, 1.839, -7.916], [1.57, 9.948, -7.95], [3.145, 1.837, -7.903], [4.718, 9.951, -7.943], [4.718, 4.556, -7.78], [1.572, 4.556, -7.775], [4.719, 8.191, -7.334], [1.572, 8.189, -7.333], [1.571, 2.694, -7.29], [4.718, 2.695, -7.288], [3.145, 5.474, -7.256], [6.29, 5.472, -7.254], [0.0, -0.004, -5.475], [3.144, -0.006, -5.473], [1.57, 2.718, -5.404], [-0.002, 5.463, -5.39], [4.718, 2.718, -5.404], [3.144, 5.463, -5.391], [1.571, 8.168, -5.442], [4.718, 8.167, -5.443], [4.718, 9.998, -4.786], [1.572, 9.998, -4.784], [-0.001, 1.797, -4.761], [4.717, 4.535, -4.748], [3.144, 1.797, -4.762], [1.572, 4.534, -4.748], [-0.001, 7.28, -4.747], [3.145, 7.28, -4.748], [4.718, 9.988, -2.798], [1.573, 9.988, -2.798], [0.0, 1.816, -2.798], [4.718, 4.54, -2.798], [3.145, 1.816, -2.798], [1.573, 4.54, -2.798], [0.0, 7.264, -2.798], [3.145, 7.264, -2.798], [0.0, 0.0, -2.226], [3.145, 0.0, -2.226], [1.573, 2.724, -2.226], [0.0, 5.448, -2.226], [4.718, 2.724, -2.226], [3.145, 5.448, -2.226], [1.573, 8.172, -2.226], [4.718, 8.172, -2.226], [0.0, 0.0, -0.334], [3.145, 0.0, -0.334], [1.573, 2.724, -0.334], [0.0, 5.448, -0.334], [4.718, 2.724, -0.334], [3.145, 5.448, -0.334], [1.573, 8.172, -0.334], [4.718, 8.172, -0.334], [4.718, 9.988, 0.334], [1.573, 9.988, 0.334], [0.0, 1.816, 0.334], [4.718, 4.54, 0.334], [3.145, 1.816, 0.334], [1.573, 4.54, 0.334], [0.0, 7.264, 0.334], [3.145, 7.264, 0.334], [4.718, 9.988, 2.3], [1.573, 9.988, 2.3], [0.0, 1.816, 2.3], [4.718, 4.54, 2.3], [3.145, 1.816, 2.3], [1.573, 4.54, 2.3], [0.0, 7.264, 2.3], [3.145, 7.264, 2.3], [0.0, 0.0, 2.872], [3.145, 0.0, 2.872], [1.573, 2.724, 2.872], [0.0, 5.448, 2.872], [4.718, 2.724, 2.872], [3.145, 5.448, 2.872], [1.573, 8.172, 2.872], [4.718, 8.172, 2.872], [-0.001, 0.006, 4.778], [3.144, 0.006, 4.778], [1.571, 2.714, 4.784], [-0.0, 5.448, 4.775], [4.718, 2.714, 4.781], [3.144, 5.448, 4.776], [1.572, 8.181, 4.763], [4.717, 8.18, 4.763], [4.718, 9.992, 5.427], [1.572, 9.993, 5.428], [-0.002, 1.812, 5.439], [4.718, 4.532, 5.409], [3.146, 1.813, 5.438], [1.572, 4.532, 5.412], [-0.001, 7.277, 5.406], [3.145, 7.277, 5.407], [4.719, 4.52, 7.388], [6.292, 7.28, 7.368], [3.146, 7.279, 7.369], [4.719, 9.996, 7.399], [1.572, 4.519, 7.4], [3.15, 1.818, 7.447], [6.288, 1.815, 7.451], [1.573, 9.998, 7.4], [1.573, 2.711, 7.969], [3.151, 5.468, 7.885], [6.286, 5.47, 7.887], [4.719, 2.724, 7.98], [1.572, 8.182, 7.948], [3.147, 10.879, 7.974], [6.29, 10.875, 7.98], [4.719, 8.181, 7.949], [3.152, 5.472, 9.76], [6.282, 5.479, 9.762], [1.571, 2.701, 9.981], [1.57, 8.19, 9.845], [4.719, 2.726, 10.0], [4.718, 8.182, 9.847], [3.146, 10.885, 9.882], [6.289, 10.874, 9.893], [1.578, 9.971, 10.632], [6.285, 1.754, 10.518], [3.15, 1.761, 10.529], [1.57, 4.579, 10.332], [4.719, 4.606, 10.42], [3.141, 7.298, 10.505], [6.292, 7.304, 10.521], [4.71, 9.964, 10.634], [1.573, 5.659, 12.304], [4.718, 5.72, 12.41], [3.118, 8.222, 12.838], [0.028, 8.291, 12.878], [-0.018, 0.777, 13.028], [3.168, 0.913, 13.04], [4.62, 9.991, 13.366], [1.671, 10.056, 13.396], [3.138, 3.646, 14.162], [0.01, 3.629, 14.036], [3.016, 5.932, 14.141], [0.125, 5.954, 14.132], [1.49, 4.339, 15.719], [4.802, 4.353, 15.676], [1.588, 6.717, 15.823], [4.703, 6.673, 15.68], [-0.102, 11.175, 15.406], [3.256, 11.208, 15.444], [1.587, 9.554, 15.655], [4.712, 9.426, 15.633], [1.561, 1.948, 16.415], [4.748, 2.001, 16.435], [0.008, 4.475, 17.72], [3.123, 4.413, 17.685], [-0.019, 7.904, 18.264], [3.162, 8.058, 18.338], [1.699, 6.274, 18.376], [4.59, 6.236, 18.315], [0.0, 10.672, 18.295], [3.158, 10.7, 18.405], [0.067, 2.103, 18.534], [3.088, 2.093, 18.559], [1.488, 11.264, 20.019], [4.813, 11.273, 19.999], [1.587, 2.703, 20.227], [4.714, 2.675, 20.163], [-0.13, 7.204, 20.433], [3.285, 7.222, 20.496], [1.579, 5.568, 20.575], [4.721, 5.398, 20.483], [1.546, 8.942, 21.157], [4.758, 9.015, 21.184], [0.029, 11.448, 22.107], [3.12, 11.4, 22.072]]}, "structure_relaxed_in_r2scan": {"lattice_angstrom": [[6.291, 0.0, 0.0], [0.0, 10.896, 0.0], [1.602, -0.475, 37.74]], "species": ["S", "Mo", "Mo", "S", "S", "Mo", "Mo", "S", "S", "Mo", "Mo", "S", "S", "S", "Mo", "Mo", "S", "S", "N", "N", "N", "N", "N", "N", "Ga", "Ga", "N", "Ga", "N", "Ga", "Ga", "Ga", "Ga", "Ga", "Al", "Al", "N", "N", "N", "N", "N", "N", "N", "N", "Al", "Al", "Al", "Al", "Al", "Al", "N", "N", "N", "N", "N", "N", "N", "N", "Ga", "Ga", "Ga", "Ga", "Ga", "Ga", "Ga", "Ga", "N", "N", "N", "N", "N", "N", "N", "N", "Al", "Al", "Al", "Al", "Al", "Al", "Al", "Al", "N", "N", "N", "N", "N", "N", "N", "N", "Ga", "Ga", "Ga", "Ga", "Ga", "Ga", "Ga", "Ga", "N", "N", "N", "N", "N", "N", "N", "N", "Al", "Al", "Al", "Al", "Al", "Al", "Al", "Al", "N", "N", "N", "N", "N", "N", "N", "N", "Ga", "Ga", "Ga", "Ga", "Ga", "Ga", "Ga", "Ga", "N", "N", "N", "N", "N", "N", "N", "N", "Al", "Al", "Al", "Al", "Al", "Al", "Al", "Al", "N", "N", "N", "N", "N", "N", "N", "N", "Ga", "Ga", "Ga", "Ga", "Ga", "Ga", "Ga", "Ga", "S", "S", "S", "S", "S", "S", "Mo", "Mo", "S", "S", "Mo", "Mo", "Mo", "Mo", "S", "S", "Mo", "Mo", "S", "S", "S", "S", "S", "S", "S", "S", "Mo", "Mo", "S", "S", "Mo", "Mo", "Mo", "Mo", "S", "S", "Mo", "Mo", "S", "S", "S", "S", "S", "S"], "cartesian_positions_angstrom": [[4.682, 4.234, -14.96], [2.987, 2.587, -14.99], [0.124, 2.626, -14.92], [1.583, 4.406, -14.798], [1.584, 7.107, -14.514], [1.417, 9.416, -14.598], [4.832, 9.344, -14.562], [4.691, 7.052, -14.254], [3.119, 10.055, -13.108], [2.965, 7.812, -12.773], [0.147, 7.753, -12.781], [6.294, 10.053, -12.888], [3.122, 1.634, -12.894], [6.274, 1.788, -12.806], [4.58, 3.424, -12.739], [1.683, 3.412, -12.673], [6.294, 5.228, -12.088], [3.124, 5.246, -12.055], [1.577, 8.078, -10.863], [4.714, 8.114, -10.764], [4.7, 2.817, -10.525], [1.587, 2.822, -10.497], [6.288, 5.416, -10.357], [3.146, 5.434, -10.327], [1.582, 10.001, -9.981], [4.708, 9.988, -9.977], [3.146, 0.003, -10.403], [6.287, 1.835, -9.934], [6.29, -0.001, -10.334], [3.147, 1.816, -9.911], [3.159, 7.326, -9.885], [6.275, 7.317, -9.898], [4.716, 4.474, -9.68], [1.572, 4.486, -9.668], [6.29, 10.886, -7.428], [3.146, 10.883, -7.407], [3.142, 7.27, -7.933], [6.295, 7.266, -7.943], [6.29, 1.848, -7.9], [1.577, 9.944, -7.933], [3.146, 1.84, -7.888], [4.714, 9.95, -7.925], [4.718, 4.556, -7.786], [1.572, 4.556, -7.778], [4.719, 8.194, -7.331], [1.572, 8.192, -7.326], [1.572, 2.696, -7.287], [4.718, 2.697, -7.287], [3.146, 5.472, -7.259], [6.29, 5.471, -7.258], [0.001, -0.003, -5.474], [3.145, -0.004, -5.462], [1.572, 2.723, -5.398], [-0.001, 5.463, -5.389], [4.718, 2.723, -5.397], [3.146, 5.463, -5.389], [1.572, 8.164, -5.432], [4.719, 8.163, -5.435], [4.72, 9.998, -4.792], [1.571, 9.998, -4.79], [0.0, 1.797, -4.768], [4.718, 4.536, -4.75], [3.145, 1.799, -4.767], [1.573, 4.536, -4.751], [-0.0, 7.278, -4.748], [3.146, 7.279, -4.75], [4.718, 9.988, -2.798], [1.573, 9.988, -2.798], [0.0, 1.816, -2.798], [4.718, 4.54, -2.798], [3.145, 1.816, -2.798], [1.573, 4.54, -2.798], [0.0, 7.264, -2.798], [3.145, 7.264, -2.798], [0.0, 0.0, -2.226], [3.145, 0.0, -2.226], [1.573, 2.724, -2.226], [0.0, 5.448, -2.226], [4.718, 2.724, -2.226], [3.145, 5.448, -2.226], [1.573, 8.172, -2.226], [4.718, 8.172, -2.226], [0.0, 0.0, -0.334], [3.145, 0.0, -0.334], [1.573, 2.724, -0.334], [0.0, 5.448, -0.334], [4.718, 2.724, -0.334], [3.145, 5.448, -0.334], [1.573, 8.172, -0.334], [4.718, 8.172, -0.334], [4.718, 9.988, 0.334], [1.573, 9.988, 0.334], [0.0, 1.816, 0.334], [4.718, 4.54, 0.334], [3.145, 1.816, 0.334], [1.573, 4.54, 0.334], [0.0, 7.264, 0.334], [3.145, 7.264, 0.334], [4.718, 9.988, 2.3], [1.573, 9.988, 2.3], [0.0, 1.816, 2.3], [4.718, 4.54, 2.3], [3.145, 1.816, 2.3], [1.573, 4.54, 2.3], [0.0, 7.264, 2.3], [3.145, 7.264, 2.3], [0.0, 0.0, 2.872], [3.145, 0.0, 2.872], [1.573, 2.724, 2.872], [0.0, 5.448, 2.872], [4.718, 2.724, 2.872], [3.145, 5.448, 2.872], [1.573, 8.172, 2.872], [4.718, 8.172, 2.872], [-0.001, 0.004, 4.772], [3.145, 0.005, 4.773], [1.572, 2.715, 4.78], [0.0, 5.449, 4.772], [4.718, 2.715, 4.776], [3.144, 5.448, 4.772], [1.572, 8.178, 4.759], [4.718, 8.178, 4.759], [4.718, 9.989, 5.43], [1.572, 9.99, 5.43], [-0.002, 1.81, 5.442], [4.718, 4.532, 5.414], [3.146, 1.811, 5.442], [1.572, 4.533, 5.419], [-0.001, 7.278, 5.417], [3.145, 7.278, 5.416], [4.718, 4.522, 7.38], [6.289, 7.28, 7.37], [3.144, 7.28, 7.368], [4.717, 9.988, 7.385], [1.571, 4.523, 7.392], [3.147, 1.816, 7.436], [6.286, 1.813, 7.436], [1.571, 9.991, 7.384], [1.57, 2.712, 7.975], [3.151, 5.47, 7.903], [6.284, 5.471, 7.906], [4.718, 2.724, 7.987], [1.572, 8.184, 7.974], [3.144, 10.869, 7.984], [6.288, 10.868, 7.988], [4.716, 8.182, 7.975], [3.155, 5.474, 9.766], [6.282, 5.479, 9.773], [1.57, 2.7, 9.964], [1.572, 8.192, 9.856], [4.718, 2.725, 9.984], [4.712, 8.185, 9.859], [3.144, 10.864, 9.86], [6.285, 10.862, 9.867], [1.573, 9.976, 10.696], [6.284, 1.732, 10.504], [3.148, 1.734, 10.495], [1.573, 4.575, 10.353], [4.718, 4.604, 10.445], [3.14, 7.301, 10.545], [6.289, 7.311, 10.538], [4.711, 9.97, 10.692], [1.594, 5.65, 12.312], [4.715, 5.684, 12.424], [3.128, 8.209, 12.88], [0.027, 8.217, 12.871], [-0.018, 0.805, 12.985], [3.152, 0.816, 12.964], [4.697, 10.012, 13.396], [1.58, 10.055, 13.409], [3.136, 3.551, 14.241], [0.011, 3.602, 14.045], [3.001, 5.845, 14.176], [0.159, 5.909, 14.139], [1.445, 4.222, 15.77], [4.841, 4.245, 15.747], [1.589, 6.571, 15.897], [4.71, 6.575, 15.7], [-0.062, 11.048, 15.458], [3.21, 11.086, 15.423], [1.597, 9.417, 15.685], [4.694, 9.351, 15.674], [1.54, 1.856, 16.516], [4.725, 1.877, 16.43], [-0.002, 4.331, 17.764], [3.118, 4.275, 17.718], [-0.018, 7.716, 18.283], [3.158, 7.903, 18.424], [1.718, 6.102, 18.44], [4.553, 6.083, 18.352], [-0.006, 10.549, 18.272], [3.142, 10.548, 18.465], [0.105, 1.97, 18.546], [3.031, 1.931, 18.546], [1.429, 11.095, 20.057], [4.848, 11.118, 20.047], [1.58, 2.534, 20.26], [4.697, 2.514, 20.14], [-0.158, 7.019, 20.462], [3.294, 7.06, 20.596], [1.572, 5.411, 20.659], [4.682, 5.216, 20.497], [1.514, 8.775, 21.13], [4.778, 8.85, 21.16], [0.03, 11.238, 22.1], [3.107, 11.197, 22.048]]}}], "notes_on_the_results": {"notes": ["the search could add or remove atoms at the chemical potentials given, as if from a reservoir, and the interface energy includes what that gained; had the two crystals been their only source, with pure elements left over or the alloy's proportions shifted, the same cells would give 1.86 J/m², or less if those elements reacted in turn"]}, "run_times": ["structure search with the learned potential PET-MAD, 2 runs (206 atoms): 904 to 981 s each on 16 vCPUs (AMD EPYC).", "r²SCAN relaxation in our DFT code, 2 runs (206 atoms): 539 to 722 s each on 16 vCPUs (AMD EPYC, Intel Xeon).", "r²SCAN single point in our DFT code (206 atoms): 1,972 s on 16 vCPUs (Intel Xeon).", "r²SCAN single point in our DFT code (206 atoms): 412 s on 16 vCPUs (Intel Xeon)."]}